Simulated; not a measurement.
{"formula": "KZrS2F", "space_group": "P2_1/m", "property": "effective masses", "method": {"name": "r²SCAN without spin–orbit coupling or phonons, as the bare bands' conductivity masses, averaged over each edge's carriers at 300 K", "program": "The DFT code and BoltzTraP2 26.3.1", "known_error": "In our tests against HSE06 with spin–orbit coupling, r²SCAN's mean masses were 8% off for the electrons of 12 semiconductors and 13% off for the holes of nine, which were mostly too light."}, "notes": ["A carrier's mass is the harmonic mean over directions.", "The distance to the next band is the least at one k-point, among the states within 0.1 eV of the edge.", "Values are capped at 50 mₑ. A heavier mass is only rough, and the interpolation's noise can make it far too light.", "Coordinates of k are in the reciprocal axes of the conventional cell.", "The remaining notes are on the crystal's structure and ground state.", "The gap in r²SCAN is typically 20 to 30% too narrow, by our tests."], "values": {"electron_mass_mₑ": 0.99, "electron_masses_by_direction_mₑ": {"along b": 0.35, "along c": 4.9, "normal to the bc plane": "over 50"}, "electron_density_of_states_mass_mₑ": 3.1, "effective_density_of_conduction_states_at_300_K_per_cm3": 1.3e+20, "conduction_bottom_at": "zone-boundary point k = (0.5, 0, 0)", "distance_to_the_next_conduction_band_eV": 0.26, "hole_mass_mₑ": 0.66, "hole_masses_by_direction_mₑ": {"along b": 0.23, "along c": 6.8, "normal to the bc plane": "over 50"}, "hole_density_of_states_mass_mₑ": 2.8, "effective_density_of_valence_states_at_300_K_per_cm3": 1.2e+20, "valence_top_at": "Γ", "distance_to_the_next_valence_band_eV": 0.07}, "structure": {"cell": {"a": 7.579, "b": 3.743, "c": 8.626, "beta": 108.04}, "sites": [["K", "2e", 0.202, 0.25, 0.3009], ["Zr", "2e", 0.3254, 0.25, 0.8207], ["S", "2e", 0.6575, 0.25, 0.369], ["S", "2e", 0.6829, 0.25, 0.9664], ["F", "2e", 0.0479, 0.25, 0.758]], "relaxed_in": "r²SCAN", "starting_structure": "a calculated one from the Alexandria database"}, "ground_state": {"method": "r²SCAN", "program": "dft", "energy_above_hull_meV_per_atom": 0, "magnetic_order": "none"}, "notes_on_the_results": {"notes": ["Electrons, whose edge lies at the zone-boundary point k = (0.5, 0, 0): 0.35 mₑ along b, 4.92 along c and 140 normal to the bc plane, with a harmonic mean of 0.99. Their density-of-states mass, with all bands and valleys, is 3.06 mₑ. At the edge's own wavevector, the next band lies 0.32 eV higher. Among the states within 0.1 eV of the edge, that vertical distance falls to about 0.26 eV.", "Holes, whose edge lies at Γ: 0.23 mₑ along b, 6.84 along c and 170 normal to the bc plane, with a harmonic mean of 0.66. Their density-of-states mass, with all bands and valleys, is 2.85 mₑ. At the edge's own wavevector, the next band lies 0.18 eV lower. Among the states within 0.1 eV of the edge, that vertical distance falls to about 0.07 eV."]}, "run_times": {"this_property": ["r²SCAN single point with band energies, 2 runs (10 atoms, 36 k-points): 11 s (bands at 48 k-points) and 14 s (bands at 72 k-points) on 4 vCPUs (AMD EPYC).", "r²SCAN single point with band energies, 4 runs (10 atoms, 36 k-points): from 7 s (bands at 265 k-points) to 10 s (bands at 320 k-points) on 16 vCPUs (AMD EPYC), summing to 35 s.", "BoltzTraP2, band interpolation and Boltzmann transport (10 atoms, 5 bands, 621 irreducible k-points): 27 s on 4 vCPUs (Intel Xeon).", "Together these used 13 vCPU-minutes."]}}